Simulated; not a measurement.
{"series": "Adatoms on monolayer 1T-SnS₂", "what_changes": "the adatom", "about": "These values are gathered from the members' own records, and the series may have further members that aren't given here. A pair of members is compared in the methods that have both. The methods disagree on it if two put it in opposite orders, each by more than any stated margin, and it's otherwise too close to tell if one is within that margin. Signs are counted likewise. A percentage is null where the mean size is within the margin. Agreement between methods doesn't show that they're right.", "quantities": [{"quantity": "barrier for hopping, in the easiest direction, in eV", "methods_and_checks": ["Plane-wave PAW in the DFT code. Sites and paths were searched on a learned potential that was corrected to each member's first method, and were converged in every semilocal one, while any hybrid's values are single points. A barrier for hopping is the highest saddle on the lowest route that was found from the adatom's lowest site to a copy of it, less that site's energy. On flat faces, mostly of metals, r²SCAN+rVV10's barriers have a median error of 26% against 87 measurements, which misses our mark of 20%. Only 9 of them weren't on metals."], "members": [{"member": "H", "note": "Its own record lists a doubt.", "r²SCAN+rVV10": 0.414, "rev-vdW-DF2": 0.418, "PBEsol": 0.286, "HSE06": 0.44}, {"member": "B", "note": "Its own record lists a doubt.", "r²SCAN+rVV10": 2.174, "rev-vdW-DF2": 1.777, "PBEsol": 1.955, "HSE06": 2.299}, {"member": "F", "note": "Its own record lists a doubt.", "r²SCAN+rVV10": 0.487, "rev-vdW-DF2": 0.407, "PBEsol": 0.433}, {"member": "Na", "note": "Its own record lists a doubt.", "r²SCAN+rVV10": 0.118, "rev-vdW-DF2": 0.111, "PBEsol": 0.108, "HSE06": 0.112}, {"member": "Mg", "note": "Its own record lists a doubt.", "r²SCAN+rVV10": 0.797, "rev-vdW-DF2": 0.72, "PBEsol": 0.677, "HSE06": 0.775}, {"member": "Al", "note": "Its own record lists a doubt.", "r²SCAN+rVV10": 1.535, "rev-vdW-DF2": 1.334, "PBEsol": 1.245, "HSE06": 1.551}, {"member": "Si", "note": "Its own record lists a doubt.", "r²SCAN+rVV10": 0.327, "rev-vdW-DF2": 0.363, "PBEsol": 0.424, "HSE06": 0.345}, {"member": "P", "note": "Its own record lists a doubt.", "r²SCAN+rVV10": 0.291, "rev-vdW-DF2": 0.525, "PBEsol": 0.544, "HSE06": 0.302}, {"member": "S", "r²SCAN+rVV10": 0.759, "rev-vdW-DF2": 0.629, "PBEsol": 0.685, "HSE06": 0.856}, {"member": "Cl", "r²SCAN+rVV10": 0.392, "rev-vdW-DF2": 0.32, "PBEsol": 0.343, "HSE06": 0.446}, {"member": "V", "note": "Its own record lists a doubt.", "r²SCAN+rVV10": 1.385, "rev-vdW-DF2": 1.47, "PBEsol": 1.531, "HSE06": 1.135}, {"member": "Cr", "note": "Its own record lists a doubt.", "r²SCAN+rVV10": 1.249, "HSE06": 1.15}, {"member": "Mn", "note": "Its own record lists a doubt.", "r²SCAN+rVV10": 1.114, "HSE06": 1.184}, {"member": "Fe", "note": "Its own record lists a doubt.", "r²SCAN+rVV10": 0.797, "rev-vdW-DF2": 0.964, "PBEsol": 1.043, "HSE06": 0.471}, {"member": "Co", "note": "Its own record lists a doubt.", "r²SCAN+rVV10": 1.169, "rev-vdW-DF2": 1.438, "PBEsol": 1.544, "HSE06": 0.827}, {"member": "Ni", "note": "Its own record lists a doubt.", "r²SCAN+rVV10": 1.612, "rev-vdW-DF2": 1.428, "PBEsol": 1.448, "HSE06": 1.169}, {"member": "Cu", "note": "Its own record lists a doubt.", "r²SCAN+rVV10": 0.66, "rev-vdW-DF2": 0.556, "PBEsol": 0.545, "HSE06": 0.644}, {"member": "Zn", "note": "Its own record lists a doubt.", "r²SCAN+rVV10": 1.06, "rev-vdW-DF2": 0.838, "PBEsol": 0.859, "HSE06": 1.066}, {"member": "Ga", "note": "Its own record lists a doubt.", "r²SCAN+rVV10": 0.141, "rev-vdW-DF2": 0.136, "PBEsol": 0.179, "HSE06": 0.122}, {"member": "Ge", "note": "Its own record lists a doubt.", "r²SCAN+rVV10": 0.307, "rev-vdW-DF2": 0.354, "PBEsol": 0.397, "HSE06": 0.328}, {"member": "Y", "note": "Its own record lists a doubt.", "r²SCAN+rVV10": 1.026, "rev-vdW-DF2": 1.091, "PBEsol": 1.033, "HSE06": 0.878}, {"member": "Zr", "note": "Its own record lists a doubt.", "rev-vdW-DF2": 0.907, "PBEsol": 0.78}, {"member": "Nb", "note": "Its own record lists a doubt.", "r²SCAN+rVV10": 1.145, "rev-vdW-DF2": 0.811, "PBEsol": 1.045, "HSE06": 1.147}, {"member": "Ru", "note": "Its own record lists a doubt.", "r²SCAN+rVV10": 2.278, "rev-vdW-DF2": 2.538, "PBEsol": 2.673, "HSE06": 2.244}, {"member": "Rh", "note": "Its own record lists a doubt.", "r²SCAN+rVV10": 1.697, "rev-vdW-DF2": 1.615, "PBEsol": 1.651, "HSE06": 1.651}, {"member": "Pd", "r²SCAN+rVV10": 0.946, "rev-vdW-DF2": 0.912, "PBEsol": 0.927, "HSE06": 0.906}, {"member": "Ag", "note": "Its own record lists a doubt.", "r²SCAN+rVV10": 0.293, "rev-vdW-DF2": 0.279, "PBEsol": 0.329, "HSE06": 0.233}, {"member": "In", "note": "Its own record lists a doubt.", "r²SCAN+rVV10": 0.127, "rev-vdW-DF2": 0.12, "PBEsol": 0.149, "HSE06": 0.105}, {"member": "Sn", "note": "Its own record lists a doubt.", "r²SCAN+rVV10": 0.277, "rev-vdW-DF2": 0.322, "PBEsol": 0.347, "HSE06": 0.243}, {"member": "Sb", "note": "Its own record lists a doubt.", "r²SCAN+rVV10": 0.202, "rev-vdW-DF2": 0.2, "PBEsol": 0.276, "HSE06": 0.139}, {"member": "Hf", "note": "Its own record lists a doubt.", "r²SCAN+rVV10": 0.793, "rev-vdW-DF2": 0.832, "PBEsol": 0.805, "HSE06": 0.442}, {"member": "Os", "note": "Its own record lists a doubt.", "r²SCAN+rVV10": 2.342, "rev-vdW-DF2": 2.142, "PBEsol": 2.153, "HSE06": 2.303}, {"member": "Ir", "note": "Its own record lists a doubt.", "r²SCAN+rVV10": 2.419, "rev-vdW-DF2": 2.168, "PBEsol": 2.267, "HSE06": 2.347}, {"member": "Pt", "r²SCAN+rVV10": 1.836, "rev-vdW-DF2": 1.677, "PBEsol": 1.705, "HSE06": 1.811}, {"member": "Au", "note": "Its own record lists a doubt.", "r²SCAN+rVV10": 0.633, "rev-vdW-DF2": 0.609, "PBEsol": 0.643, "HSE06": 0.509}, {"member": "Pb", "note": "Its own record lists a doubt.", "r²SCAN+rVV10": 0.273, "rev-vdW-DF2": 0.297, "PBEsol": 0.319, "HSE06": 0.543}, {"member": "Bi", "note": "Its own record lists a doubt.", "rev-vdW-DF2": 0.438, "PBEsol": 0.523}]}, {"quantity": "adsorption energy, in eV", "methods_and_checks": ["Plane-wave PAW in the DFT code. Sites and paths were searched on a learned potential that was corrected to each member's first method, and were converged in every semilocal one, while any hybrid's values are single points. An adsorption energy is from the clean slab and the free atom, and is negative where the atom binds. Against 26 measured adsorption energies of metal atoms, nearly all on metals, r²SCAN+rVV10's median error is 26% (0.53 eV; always guessing the measured median gives 15%), and it binds too strongly in 21. That misses our mark of 10%."], "members": [{"member": "H", "note": "Its own record lists a doubt.", "r²SCAN+rVV10": -1.398, "rev-vdW-DF2": -1.78, "PBEsol": -1.703, "HSE06+D3(BJ)": -1.211}, {"member": "B", "note": "Its own record lists a doubt.", "r²SCAN+rVV10": -5.189, "rev-vdW-DF2": -5.598, "PBEsol": -6.022, "HSE06+D3(BJ)": -5.104}, {"member": "C", "note": "Its own record lists a doubt, and the adatom is only metastable on the surface. A rearranged structure has an adsorption energy of -4.35 eV in r²SCAN+rVV10.", "r²SCAN+rVV10": -3.733, "rev-vdW-DF2": -4.694, "PBEsol": -5.122, "HSE06+D3(BJ)": -3.563}, {"member": "N", "note": "Its own record lists a doubt, and the adatom is only metastable on the surface. A rearranged structure has an adsorption energy of -2.46 eV in r²SCAN+rVV10.", "r²SCAN+rVV10": -2.056, "rev-vdW-DF2": -2.615, "PBEsol": -2.904, "HSE06+D3(BJ)": -2.017}, {"member": "O", "r²SCAN+rVV10": -3.522, "rev-vdW-DF2": -3.9, "PBEsol": -4.207, "HSE06+D3(BJ)": -3.337}, {"member": "F", "note": "Its own record lists a doubt.", "r²SCAN+rVV10": -1.441, "rev-vdW-DF2": -1.88, "PBEsol": -2.042}, {"member": "Na", "note": "Its own record lists a doubt.", "r²SCAN+rVV10": -2.468, "rev-vdW-DF2": -2.45, "PBEsol": -2.454, "HSE06+D3(BJ)": -2.351}, {"member": "Mg", "note": "Its own record lists a doubt.", "r²SCAN+rVV10": -2.359, "rev-vdW-DF2": -2.22, "PBEsol": -2.265, "HSE06+D3(BJ)": -2.378}, {"member": "Al", "note": "Its own record lists a doubt.", "r²SCAN+rVV10": -3.734, "rev-vdW-DF2": -3.841, "PBEsol": -3.99, "HSE06+D3(BJ)": -3.605}, {"member": "Si", "note": "Its own record lists a doubt.", "r²SCAN+rVV10": -2.667, "rev-vdW-DF2": -3.254, "PBEsol": -3.462, "HSE06+D3(BJ)": -2.628}, {"member": "P", "note": "Its own record lists a doubt.", "r²SCAN+rVV10": -1.254, "rev-vdW-DF2": -1.969, "PBEsol": -2.168, "HSE06+D3(BJ)": -1.247}, {"member": "S", "r²SCAN+rVV10": -1.98, "rev-vdW-DF2": -2.266, "PBEsol": -2.506, "HSE06+D3(BJ)": -2.114}, {"member": "Cl", "r²SCAN+rVV10": -0.755, "rev-vdW-DF2": -0.957, "PBEsol": -1.044, "HSE06+D3(BJ)": -0.702}, {"member": "V", "note": "Its own record lists a doubt.", "r²SCAN+rVV10": -4.544, "rev-vdW-DF2": -5.192, "PBEsol": -5.341, "HSE06+D3(BJ)": -4.157}, {"member": "Cr", "note": "Its own record lists a doubt.", "r²SCAN+rVV10": -3.204, "HSE06+D3(BJ)": -3.04}, {"member": "Mn", "note": "Its own record lists a doubt.", "r²SCAN+rVV10": -3.29, "HSE06+D3(BJ)": -3.022}, {"member": "Fe", "note": "Its own record lists a doubt.", "r²SCAN+rVV10": -3.698, "rev-vdW-DF2": -4.153, "PBEsol": -4.683, "HSE06+D3(BJ)": -2.837}, {"member": "Co", "note": "Its own record lists a doubt.", "r²SCAN+rVV10": -3.979, "rev-vdW-DF2": -4.508, "PBEsol": -5.097, "HSE06+D3(BJ)": -2.999}, {"member": "Ni", "note": "Its own record lists a doubt.", "r²SCAN+rVV10": -4.37, "rev-vdW-DF2": -4.653, "PBEsol": -5.238, "HSE06+D3(BJ)": -3.397}, {"member": "Cu", "note": "Its own record lists a doubt.", "r²SCAN+rVV10": -3.172, "rev-vdW-DF2": -2.93, "PBEsol": -3.353, "HSE06+D3(BJ)": -2.664}, {"member": "Zn", "note": "Its own record lists a doubt.", "r²SCAN+rVV10": -1.187, "rev-vdW-DF2": -0.925, "PBEsol": -1.258, "HSE06+D3(BJ)": -1.115}, {"member": "Ga", "note": "Its own record lists a doubt.", "r²SCAN+rVV10": -2.329, "rev-vdW-DF2": -2.559, "PBEsol": -2.661, "HSE06+D3(BJ)": -2.299}, {"member": "Ge", "note": "Its own record lists a doubt.", "r²SCAN+rVV10": -2.4, "rev-vdW-DF2": -2.956, "PBEsol": -3.112, "HSE06+D3(BJ)": -2.286}, {"member": "Y", "note": "Its own record lists a doubt.", "r²SCAN+rVV10": -6.008, "rev-vdW-DF2": -6.236, "PBEsol": -6.363, "HSE06+D3(BJ)": -6.035}, {"member": "Zr", "note": "Its own record lists a doubt.", "r²SCAN+rVV10": -6.183, "rev-vdW-DF2": -7.098, "PBEsol": -7.253, "HSE06+D3(BJ)": -6.284}, {"member": "Nb", "note": "Its own record lists a doubt.", "r²SCAN+rVV10": -5.765, "rev-vdW-DF2": -6.725, "PBEsol": -6.857, "HSE06+D3(BJ)": -5.889}, {"member": "Mo", "note": "Its own record lists a doubt.", "r²SCAN+rVV10": -4.35, "rev-vdW-DF2": -5.646, "PBEsol": -5.82, "HSE06+D3(BJ)": -4.324}, {"member": "Ru", "note": "Its own record lists a doubt.", "r²SCAN+rVV10": -4.768, "rev-vdW-DF2": -5.659, "PBEsol": -6.162, "HSE06+D3(BJ)": -4.525}, {"member": "Rh", "note": "Its own record lists a doubt.", "r²SCAN+rVV10": -4.638, "rev-vdW-DF2": -5.165, "PBEsol": -5.708, "HSE06+D3(BJ)": -4.248}, {"member": "Pd", "r²SCAN+rVV10": -3.589, "rev-vdW-DF2": -3.413, "PBEsol": -3.879, "HSE06+D3(BJ)": -3.112}, {"member": "Ag", "note": "Its own record lists a doubt.", "r²SCAN+rVV10": -1.759, "rev-vdW-DF2": -1.704, "PBEsol": -1.939, "HSE06+D3(BJ)": -1.565}, {"member": "In", "note": "Its own record lists a doubt.", "r²SCAN+rVV10": -2.363, "rev-vdW-DF2": -2.546, "PBEsol": -2.569, "HSE06+D3(BJ)": -2.34}, {"member": "Sn", "note": "Its own record lists a doubt.", "r²SCAN+rVV10": -2.334, "rev-vdW-DF2": -2.866, "PBEsol": -2.927, "HSE06+D3(BJ)": -2.231}, {"member": "Sb", "note": "Its own record lists a doubt.", "r²SCAN+rVV10": -0.796, "rev-vdW-DF2": -1.519, "PBEsol": -1.552, "HSE06+D3(BJ)": -0.844}, {"member": "Hf", "note": "Its own record lists a doubt.", "r²SCAN+rVV10": -6.61, "rev-vdW-DF2": -6.992, "PBEsol": -7.252, "HSE06+D3(BJ)": -6.345}, {"member": "Ta", "note": "Its own record lists a doubt, and the adatom is only metastable on the surface. A rearranged structure has an adsorption energy of -7.05 eV in r²SCAN+rVV10.", "r²SCAN+rVV10": -6.42, "rev-vdW-DF2": -7.222, "PBEsol": -7.473, "HSE06+D3(BJ)": -6.038}, {"member": "W", "note": "Its own record lists a doubt, and the adatom is only metastable on the surface.", "r²SCAN+rVV10": -5.208, "PBEsol": -6.359, "HSE06+D3(BJ)": -5.033}, {"member": "Re", "note": "Its own record lists a doubt, and the adatom is only metastable on the surface. A rearranged structure has an adsorption energy of -5.24 eV in r²SCAN+rVV10.", "r²SCAN+rVV10": -4.732, "rev-vdW-DF2": -5.613, "PBEsol": -6.039, "HSE06+D3(BJ)": -4.21}, {"member": "Os", "note": "Its own record lists a doubt.", "r²SCAN+rVV10": -5.562, "rev-vdW-DF2": -6.421, "PBEsol": -6.905, "HSE06+D3(BJ)": -5.253}, {"member": "Ir", "note": "Its own record lists a doubt.", "r²SCAN+rVV10": -5.677, "rev-vdW-DF2": -6.17, "PBEsol": -6.767, "HSE06+D3(BJ)": -5.41}, {"member": "Pt", "r²SCAN+rVV10": -4.972, "rev-vdW-DF2": -5.057, "PBEsol": -5.592, "HSE06+D3(BJ)": -4.721}, {"member": "Au", "note": "Its own record lists a doubt.", "r²SCAN+rVV10": -1.916, "rev-vdW-DF2": -1.986, "PBEsol": -2.32, "HSE06+D3(BJ)": -1.601}, {"member": "Pb", "note": "Its own record lists a doubt.", "r²SCAN+rVV10": -2.257, "rev-vdW-DF2": -2.785, "PBEsol": -2.81, "HSE06+D3(BJ)": -2.528}, {"member": "Bi", "note": "Its own record lists a doubt.", "r²SCAN+rVV10": -0.855, "rev-vdW-DF2": -1.69, "PBEsol": -1.676, "HSE06+D3(BJ)": -1.098}]}]}